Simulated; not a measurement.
{"series": "CCHCHCCHO*, on the clean faces of conductors", "what_changes": "the face", "about": "These values are gathered from the members' own records, and the series may have further members that aren't given here. A pair of members is compared in the methods that have both. The methods disagree on it if two put it in opposite orders, each by more than any stated margin, and it's otherwise too close to tell if one is within that margin. Signs are counted likewise. A percentage is null where the mean size is within the margin. Agreement between methods doesn't show that they're right.", "quantities": [{"quantity": "the energy of 5 CH4(g) + H2O(g) → CCHCHCCHO* + 9.5 H2(g), in eV", "methods_and_checks": ["Plane-wave PAW DFT. rev-vdW-DF2 made the structures and vibrations, from starts that learned potentials proposed, and r²SCAN+rVV10, optB88-vdW and RPBE are single points on those structures. optB88-vdW is close kin to rev-vdW-DF2, so their agreement shows little, and RPBE has no dispersion, so it binds large fragments too weakly. A star marks what is adsorbed. Each fragment is alone in its cell on a clean face, where a film that grows is crowded and rough. Energies are electronic, with no zero-point energy unless they say so. Against 9 binding energies of H, O and small molecules on Ru, Rh and Ir, derived from measurements, the mean absolute error was 0.33 eV (29% of the mean size) in rev-vdW-DF2, 0.49 (43%) in r²SCAN+rVV10, 0.33 (29%) in optB88-vdW and 0.29 (25%) in RPBE. In rev-vdW-DF2, all of them were too strong. RPBE's error is mostly that of NH₃ and two alkanes, which it binds too weakly or not at all. In rev-vdW-DF2, 7 differences between them of over 0.2 eV (0.61 on average) were 25% off, and 100% had the right sign. So rev-vdW-DF2 missed our pass mark (0.2 eV and 25%, with differences under 50% off and 85% right in sign). Trends between faces are barely tested. No measured case had a halogen, a precursor or a large ligand, or was on Mo or a compound."], "members": [{"member": "Ir(111)", "rev-vdW-DF2": 5.2, "r²SCAN+rVV10": 5.71, "optB88-vdW": 5.35, "RPBE": 7.34}, {"member": "Rh(211)", "rev-vdW-DF2": 4.76, "r²SCAN+rVV10": 5.2, "optB88-vdW": 4.84, "RPBE": 6.99}], "agreement": {"margin": 0.05, "all methods but RPBE": {"on_each_member's_sign": {"agree": 2, "disagree": 0}, "on_each_pair's_order": {"agree": 1, "disagree": 0}}, "all methods": {"on_each_member's_sign": {"agree": 2, "disagree": 0}, "on_each_pair's_order": {"agree": 1, "disagree": 0}}, "r²SCAN+rVV10 against rev-vdW-DF2": {"on_each_member's_sign": {"agree": 2, "disagree": 0}, "on_each_pair's_order": {"agree": 1, "disagree": 0}, "mean_difference": 0.475, "mean_absolute_difference_as_percent_of_the_mean_size": 9.5, "mean_absolute_difference_in_changes_between_members_as_percent_of_their_mean_size": 15.9}, "optB88-vdW against rev-vdW-DF2": {"on_each_member's_sign": {"agree": 2, "disagree": 0}, "on_each_pair's_order": {"agree": 1, "disagree": 0}, "mean_difference": 0.115, "mean_absolute_difference_as_percent_of_the_mean_size": 2.3, "mean_absolute_difference_in_changes_between_members_as_percent_of_their_mean_size": 15.9}, "RPBE against rev-vdW-DF2": {"on_each_member's_sign": {"agree": 2, "disagree": 0}, "on_each_pair's_order": {"agree": 1, "disagree": 0}, "mean_difference": 2.19, "mean_absolute_difference_as_percent_of_the_mean_size": 43.9, "mean_absolute_difference_in_changes_between_members_as_percent_of_their_mean_size": 20.5}}}]}